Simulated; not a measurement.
{"formula": "C12H10Cl2N2O2", "space_group": "P-1", "property": "electric field gradients and quadrupole couplings", "method": {"name": "r²SCAN+rVV10", "program": "dft", "known_error": "In our tests on 74 crystals, 83 quadrupole couplings of various elements lay typically 10% from the measured ones, and within 25% four times in five, though small ones can be far off."}, "notes": ["The gradients are for atoms at rest. Vzz is the tensor's principal value of largest size. A coupling is the size of eQVzz/h, for the isotope's tabulated quadrupole moment Q (Stone, IAEA, INDC(NDS)-0833, 2021). A site's number counts its element's sites in the structure's order.", "Our tests had no ²H, and no ¹⁴N in a molecule. Where water or a CH₃, NH₃ or NH₄ group turns, a measured coupling is an average, and can be far smaller.", "The remaining notes are on the crystal's structure and ground state.", "In a crystal of molecules, the gap in r²SCAN+rVV10 was typically 35 to 45% narrower than by G₀W₀ in our tests."], "caution": "Some of these results are doubtful; see the notes after them.", "structure": {"cell": {"a": 8.01, "b": 8.227, "c": 10.08, "alpha": 77.03, "beta": 84.35, "gamma": 67.74}, "sites": [["C", "2i", 0.0322, 0.2909, 0.4431], ["C", "2i", 0.0381, 0.1503, 0.1576], ["C", "2i", 0.0426, 0.7239, 0.0763], ["C", "2i", 0.0782, 0.811, 0.9485], ["C", "2i", 0.1072, 0.325, 0.8987], ["C", "2i", 0.188, 0.1991, 0.1346], ["C", "2i", 0.2225, 0.2857, 0.0052], ["C", "2i", 0.3006, 0.0624, 0.3558], ["C", "2i", 0.3517, 0.8522, 0.5442], ["C", "2i", 0.4199, 0.8903, 0.4099], ["C", "2i", 0.4245, 0.686, 0.6487], ["C", "2i", 0.4185, 0.2073, 0.6566], ["H", "2i", 0.0105, 0.0802, 0.2569], ["H", "2i", 0.0129, 0.3246, 0.543], ["H", "2i", 0.0712, 0.3905, 0.3703], ["H", "2i", 0.092, 0.7129, 0.5889], ["H", "2i", 0.1371, 0.3892, 0.7979], ["H", "2i", 0.1946, 0.85, 0.9314], ["H", "2i", 0.3497, 0.6999, 0.7444], ["H", "2i", 0.3958, 0.1378, 0.7605], ["H", "2i", 0.4165, 0.5719, 0.615], ["H", "2i", 0.4337, 0.3455, 0.3334], ["O", "2i", 0.3104, 0.1666, 0.2337], ["O", "2i", 0.3082, 0.3545, 0.6064], ["N", "2i", 0.1773, 0.1183, 0.4514], ["N", "2i", 0.2059, 0.9892, 0.5682], ["Cl", "2i", 0.1865, 0.6768, 0.2094], ["Cl", "2i", 0.4124, 0.3407, 0.9759]], "relaxed_in": "r²SCAN+rVV10", "starting_structure": "a measured one from the Crystallography Open Database"}, "values": {"sites": {"C1": {"Vzz_1e21_V_per_m2": 3.88, "asymmetry": 0.1}, "C2": {"Vzz_1e21_V_per_m2": 2.32, "asymmetry": 0.39}, "C3": {"Vzz_1e21_V_per_m2": -3.26, "asymmetry": 0.87}, "C4": {"Vzz_1e21_V_per_m2": 2.43, "asymmetry": 0.17}, "C5": {"Vzz_1e21_V_per_m2": 2.27, "asymmetry": 0.41}, "C6": {"Vzz_1e21_V_per_m2": -3.29, "asymmetry": 0.87}, "C7": {"Vzz_1e21_V_per_m2": 2.9, "asymmetry": 0.96}, "C8": {"Vzz_1e21_V_per_m2": 2.51, "asymmetry": 0.83}, "C9": {"Vzz_1e21_V_per_m2": 2.45, "asymmetry": 0.6}, "C10": {"Vzz_1e21_V_per_m2": -0.57, "asymmetry": 0.74}, "C11": {"Vzz_1e21_V_per_m2": 1.09, "asymmetry": 0.08}, "C12": {"Vzz_1e21_V_per_m2": 4.75, "asymmetry": 0.23}, "H1": {"Vzz_1e21_V_per_m2": 2.72, "asymmetry": 0.08, "isotope": "2H", "quadrupole_coupling_size_MHz": 0.188, "highest_NQR_line_MHz": 0.145}, "H2": {"Vzz_1e21_V_per_m2": 2.79, "asymmetry": 0.08, "isotope": "2H", "quadrupole_coupling_size_MHz": 0.193, "highest_NQR_line_MHz": 0.149}, "H3": {"Vzz_1e21_V_per_m2": 2.76, "asymmetry": 0.08, "isotope": "2H", "quadrupole_coupling_size_MHz": 0.191, "highest_NQR_line_MHz": 0.147}, "H4": {"Vzz_1e21_V_per_m2": 2.77, "asymmetry": 0.06, "isotope": "2H", "quadrupole_coupling_size_MHz": 0.192, "highest_NQR_line_MHz": 0.147}, "H5": {"Vzz_1e21_V_per_m2": 2.69, "asymmetry": 0.08, "isotope": "2H", "quadrupole_coupling_size_MHz": 0.186, "highest_NQR_line_MHz": 0.143}, "H6": {"Vzz_1e21_V_per_m2": 2.87, "asymmetry": 0.07, "isotope": "2H", "quadrupole_coupling_size_MHz": 0.198, "highest_NQR_line_MHz": 0.152}, "H7": {"Vzz_1e21_V_per_m2": 2.83, "asymmetry": 0.03, "isotope": "2H", "quadrupole_coupling_size_MHz": 0.196, "highest_NQR_line_MHz": 0.149}, "H8": {"Vzz_1e21_V_per_m2": 2.44, "asymmetry": 0.06, "isotope": "2H", "quadrupole_coupling_size_MHz": 0.169, "highest_NQR_line_MHz": 0.129}, "H9": {"Vzz_1e21_V_per_m2": 2.71, "asymmetry": 0.04, "isotope": "2H", "quadrupole_coupling_size_MHz": 0.187, "highest_NQR_line_MHz": 0.142}, "H10": {"Vzz_1e21_V_per_m2": 2.83, "asymmetry": 0.05, "isotope": "2H", "quadrupole_coupling_size_MHz": 0.196, "highest_NQR_line_MHz": 0.149}, "O1": {"Vzz_1e21_V_per_m2": 18.4, "asymmetry": 0.75, "isotope": "17O", "quadrupole_coupling_size_MHz": 11.4, "highest_NQR_line_MHz": 3.13}, "O2": {"Vzz_1e21_V_per_m2": -17.4, "asymmetry": 0.19, "isotope": "17O", "quadrupole_coupling_size_MHz": 10.8, "highest_NQR_line_MHz": 3.21}, "N1": {"Vzz_1e21_V_per_m2": -6.53, "asymmetry": 0.49, "isotope": "14N", "quadrupole_coupling_size_MHz": 3.23, "highest_NQR_line_MHz": 2.81}, "N2": {"Vzz_1e21_V_per_m2": 8.63, "asymmetry": 0.94, "isotope": "14N", "quadrupole_coupling_size_MHz": 4.26, "highest_NQR_line_MHz": 4.19}, "Cl1": {"Vzz_1e21_V_per_m2": 35.2, "asymmetry": 0.08, "Vzz_axis": "towards a neighbouring C", "isotope": "35Cl", "quadrupole_coupling_size_MHz": 69.6, "highest_NQR_line_MHz": 34.8}, "Cl2": {"Vzz_1e21_V_per_m2": 36.4, "asymmetry": 0.15, "Vzz_axis": "towards a neighbouring C", "isotope": "35Cl", "quadrupole_coupling_size_MHz": 72.0, "highest_NQR_line_MHz": 36.1}}}, "ground_state": {"method": "r²SCAN+rVV10", "program": "dft", "energy_above_hull_meV_per_atom": 356, "magnetic_order": "none"}, "notes_on_the_results": {"notes": ["By Löwdin's projections, Cl1's p orbital along the axis of Vzz holds 1.27 electrons, and the two across it 1.94 each on average; Cl2's p orbital along the axis of Vzz holds 1.26 electrons, and the two across it 1.93 each on average. These counts move charge from anions to cations, so they compare only between sites with like neighbours, and to about 0.03 electron. In our tests such counts followed large changes of a gradient, but not always those of about 10%.", "Where the asymmetry is near 1, Vzz's sign and axis say little."]}, "run_times": {"this_property": ["r²SCAN+rVV10 single point with electric field gradients (56 atoms, 75 k-points): 20 s on 16 vCPUs (AMD EPYC).", "r²SCAN+rVV10 single point (56 atoms, 75 k-points): 46 s on 16 vCPUs (Intel Xeon).", "Together these used 18 vCPU-minutes."]}}